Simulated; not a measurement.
{"formula": "C14H8Cu2N6O", "space_group": "C2/c", "property": "vacancy", "of": {"defect": "C vacancy", "site": ["C", "8f", 0.2361, 0.2408, 0.1701], "charge": 0}, "method": {"name": "r²SCAN+rVV10 supercell, relaxed in a fixed cell", "program": "dft", "known_error": "In 25 pure metals the vacancy's energy was 0.3 eV from the measured one on average and up to 1.1 eV off, and five vacancies other than O's in compounds with a gap were 0.2 to 1.1 eV too low; no alloy or metallic compound was checked, and of magnetic compounds only two oxides, whose O vacancies were 0.3 and 0.9 eV too high."}, "notes": ["It is in a supercell of 124 atoms that repeats every 9.6 Å.", "Only the neutral defect was calculated, though in a crystal with a gap a charged one may cost less.", "An element's sites are numbered in the order in which the structure lists them.", "The remaining notes are on the crystal's structure and ground state.", "r²SCAN+rVV10 puts Cu's and Ag's filled d levels too high, so such a compound's gap is typically 0.6 to 1.1 eV too narrow, and can close."], "caution": "Some of these results are doubtful; see the notes after them.", "structure": {"cell": {"a": 9.617, "b": 15.542, "c": 9.269, "beta": 108.59}, "sites": [["Cu", "8f", 0.2116, 0.0508, 0.1653], ["C", "8f", 0.0065, 0.2029, 0.4224], ["C", "8f", 0.0482, 0.289, 0.4387], ["C", "8f", 0.0583, 0.3527, 0.1047], ["C", "8f", 0.1155, 0.2908, 0.7831], ["C", "8f", 0.2055, 0.004, 0.4858], ["C", "8f", 0.2043, 0.3282, 0.1619], ["C", "8f", 0.2361, 0.2408, 0.1701], ["O", "4e", 0, 0.7636, 0.25], ["N", "8f", 0.0754, 0.3713, 0.7713], ["N", "8f", 0.1337, 0.1781, 0.1306], ["N", "8f", 0.2067, 0.026, 0.3654], ["H", "8f", 0.0287, 0.4203, 0.0939], ["H", "8f", 0.0862, 0.1511, 0.4526], ["H", "8f", 0.163, 0.3066, 0.4843], ["H", "8f", 0.209, 0.1244, 0.8036]], "relaxed_in": "r²SCAN+rVV10", "starting_structure": "a measured one from the Crystallography Open Database"}, "values": {"formation_energy_with_its_atom_put_in_its_element_eV": 0.47, "element_as": "graphite (space group P6_3/mmc)", "change_of_net_moment_muB": 0.0}, "ground_state": {"method": "r²SCAN+rVV10", "program": "dft", "energy_above_hull_meV_per_atom": 292, "magnetic_order": "none"}, "notes_on_the_results": {"notes": ["Those differ slightly, which adds to the error of any difference between the runs, and can by itself fail a check.", "Of the sites that DFT relaxed, the cheapest is C7. With no atom moved, it would take 8.11 eV in a run without spin, and perhaps far less with spin.", "Relaxing moves the nearest atoms: 1 N by 1.22 Å inwards; 2 C by between 0.18 Å inwards and 0.12 Å outwards. The distances that shorten by 0.4 Å or more, to under 3.6 Å, are 2 C–N from 2.38 to 1.37 Å, 1 Cu–H from 3.14 to 2.30 Å, 1 C–C from 2.74 to 2.28 Å, 1 C–N from 2.80 to 2.22 Å, 1 Cu–N from 3.53 to 3.11 Å, 1 C–C from 3.57 to 2.46 Å and 21 more, which may include new bonds. Further out, 1 C and 2 H move by 0.9 to 1.6 Å.", "The crystal's gap in r²SCAN+rVV10 is 0.80 eV, and the vacancy leaves no level deep in it, and no free electrons or holes.", "A learned potential (PET-OMat) gave DFT its first guesses. It also pushed the atoms around this vacancy to look for other minima, and the lowest that it reached in that way led DFT to the form that counts. Such a search can miss a still lower one. Also relaxed: C7 from its first guess, 0.63 eV higher (its largest move is H's 2.67 Å and its shortest new contact is C–N at 1.46 Å); C4, 1.13 eV higher (its largest move is O's 1.03 Å and its shortest new contact is C–N at 1.43 Å); C7 from the undistorted crystal, 2.32 eV higher (its largest move is N's 0.98 Å and its shortest new contact is C–C at 1.42 Å). Further sites were relaxed only with that potential, which puts C1, C6 and C5 higher, though it can misrank them, but can't rule out C2 and C3.", "The crystal lies above a mixture that has elemental C, so C's chemical potential in it may be above the element's, which would raise the energy by as much.", "The remaining notes are on the crystal's structure and ground state.", "Its volume ends 5% smaller than in the measured structure from which it began. The calculation leaves out thermal and zero-point expansion."]}, "run_times": {"this_property": ["The learned potential PET-OMat, relaxations of a supercell with a vacancy (123 atoms, 7 defect positions): 7.2 min on 16 vCPUs (Intel Xeon).", "r²SCAN+rVV10 relaxation in a fixed cell, 7 runs (9 k-points): from 42 s (123 atoms, 9 steps) to 4.7 min (123 atoms, spin-polarised, 8 steps) on 16 vCPUs, summing to 15 min.", "r²SCAN+rVV10 single point, 15 runs: from 12 s (62 atoms, 18 k-points) to 2.2 min (123 atoms, 9 k-points, spin-polarised) on 16 vCPUs, summing to 14 min.", "r²SCAN+rVV10 single point, 2 runs (123 atoms, 9 k-points, spin-polarised): 3.1 to 4.2 min each on 16 vCPUs (AMD EPYC).", "Together these used 12 vCPU-hours.", "Its runs, timed or not, include those on the perfect crystal, but not any shared ones behind its element's energy."]}}